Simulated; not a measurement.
{"formula": "NiPdAuZn", "space_group": "F-43m", "property": "relaxed structure and formation energy", "method": {"name": "r²SCAN", "program": "our DFT code", "known_error": "On magnetic metals in our tests, it missed measured formation enthalpies by 0.08 eV per atom and volumes by 2% on average. Its competing phases and elements may have used any of our builds. Put on one zero, their energies agreed within 0.13 meV per atom in nine of ten, but about one magnetic run in fifty ended in another state."}, "notes": ["A learned potential took the relaxation's first steps, and DFT finished it. No distortion of lower symmetry was looked for, except any that an order of spins or orbitals brings, so the crystal may be unstable against one.", "The values with spin–orbit coupling rest on a further run, with no atom moved and the spins started along c. All the others leave it out. In our tests on six compounds, our DFT code and VASP differed by 0.01 eV per atom on average in the coupling's effect on the formation energy.", "The hull is built from a list of measured and predicted phases of these elements, in the same method. Most of those were relaxed by a learned potential and then loosely by DFT, which in a few left the potential's cell as it was.", "In our tests the cohesive energies of 22 transition metals missed by 0.4 eV per atom on average, and a compound carries its elements' errors in proportion.", "The states at the Fermi level are averaged over about 0.1 eV.", "Our list of phases has no other structure of this formula, so none was compared."], "caution": "Some of these results are doubtful; see the notes after them.", "structure": {"cell": {"a": 6.067}, "sites": [["Ni", "4a", 0, 0, 0], ["Pd", "4c", 0.25, 0.25, 0.25], ["Au", "4d", 0.75, 0.75, 0.75], ["Zn", "4b", 0.5, 0.5, 0.5]], "relaxed_in": "r²SCAN", "before_relaxation": {"source": "a calculated one from the Alexandria database", "space_group": "F-43m", "cell": {"a": 6.143}, "sites": [["Ni", "4a", 0, 0, 0], ["Pd", "4c", 0.25, 0.25, 0.25], ["Au", "4d", 0.75, 0.75, 0.75], ["Zn", "4b", 0.5, 0.5, 0.5]]}}, "values": {"formation_energy_eV_per_atom": -0.189, "energy_above_hull_meV_per_atom": 116, "cohesive_energy_eV_per_atom": 3.6, "band_gap_eV": 0.0, "states_at_fermi_level_per_eV_per_atom": 0.51, "unenhanced_sommerfeld_coefficient_mJ_per_K2_per_mol_of_atoms": 1.2, "density_g_per_cm3": 12.72, "volume_Å3_per_atom": 13.96, "magnetic_order": "antiferromagnetic", "kind_of_order_is_decided_in_this_method": false, "net_moment_μB_per_formula_unit": 0.0, "formation_energy_with_spin_orbit_eV_per_atom": -0.199, "band_gap_with_spin_orbit_eV": 0.0, "states_at_fermi_level_with_spin_orbit_per_eV_per_atom": 0.51, "dimensions_of_bonding": 3, "is_polar": false, "nearest_neighbours_Å": {"Ni–Au": 2.63, "Ni–Pd": 2.63, "Pd–Zn": 2.63}, "neighbours": {"Ni": "4 Pd at 2.63 Å, 4 Au at 2.63 Å and 6 Zn at 3.03 Å", "Pd": "4 Ni at 2.63 Å, 4 Zn at 2.63 Å and 6 Au at 3.03 Å", "Au": "4 Ni at 2.63 Å, 4 Zn at 2.63 Å and 6 Pd at 3.03 Å", "Zn": "4 Pd at 2.63 Å, 4 Au at 2.63 Å and 6 Ni at 3.03 Å"}, "lowest_mixture_of_other_formulas": [{"formula": "PdAu2Zn", "space_group": "P4/mmm", "share_of_atoms": 0.5, "formation_energy_eV_per_atom": -0.312, "structure_is_from": "Alexandria"}, {"formula": "PdZn", "space_group": "P4/mmm", "share_of_atoms": 0.25, "formation_energy_eV_per_atom": -0.596, "structure_is_from": "the Materials Project"}, {"formula": "Ni", "share_of_atoms": 0.25}], "energy_above_that_mixture_meV_per_atom": 116}, "notes_on_the_results": {"notes": ["The formation energy is relative to ferromagnetic fcc Ni, fcc Pd (ferromagnetic in r²SCAN, unlike the real metal; the moments lower that metal by about 10 meV per Pd atom), fcc Au and hcp Zn.", "The magnetic order is undecided, since the lowest states are too close to rank with confidence. DFT often gives a metal weak moments that the real one lacks, so this one's may not be real."]}, "run_times": {"relaxation_and_ground_state": ["The learned potential PET-OMat, first guess at the structure, which DFT may not use (4 atoms): 6 s on 4 vCPUs (Intel Xeon).", "Our DFT code, r²SCAN single point, 5 runs: from 4 s (4 atoms, 8×8×8 k-mesh, light settings) to 28 s (8 atoms, 256 k-points, spin-polarised, light settings) on 4 vCPUs (AMD EPYC), summing to 63 s.", "Our DFT code, r²SCAN single point (8 atoms, 2,048 k-points, spin-polarised): 21 s on 16 vCPUs (AMD EPYC).", "Our DFT code, r²SCAN relaxation, 2 runs (4 atoms, 5 steps): 12 s (9×9×9 k-mesh, spin-polarised) and 18 s (16×16×16 k-mesh) on 4 vCPUs (AMD EPYC).", "Our DFT code, r²SCAN relaxation, 2 runs (4 atoms, 16×16×16 k-mesh, spin-polarised, 6 steps): 21 to 22 s each on 16 vCPUs (AMD EPYC).", "Our DFT code, r²SCAN single point with band energies (8 atoms, 2,048 k-points, bands at 213 k-points, spin-polarised): 36 s on 16 vCPUs (AMD EPYC).", "Our DFT code, r²SCAN single point with density of states (8 atoms, 196 k-points, 1,568-point k-mesh for the density of states, spin-polarised): 12 s on 16 vCPUs (AMD EPYC).", "Our DFT code, r²SCAN+SOC single point with density of states (8 atoms, 196 k-points, 1,568-point k-mesh for the density of states): 60 s on 16 vCPUs (AMD EPYC).", "Together these used 52 vCPU-minutes."]}}